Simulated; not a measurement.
{"material": "amorphous Zr₃₈La₂₉Hf₁₉Nb₁₄ oxide", "nominal_atomic_percent": {"Hf": 6.5, "La": 9.91, "Nb": 4.79, "O": 65.81, "Zr": 12.99}, "how_its_cells_were_made": "The learned potential PET-MAD-S 1.6 cooled 6 melts of about 100 atoms (starting temperature 3900 to 4400 K) at 86 to 98 K/ps, with its pressure corrected to DFT's, to 45% of their starting temperature, and then to 300 K in a few ps. VASP, in r²SCAN+rVV10 without spin, then relaxed each glass's atoms and volume at 0 K. Springs kept the hot anions from pairing. So fast a quench leaves more disorder than a real glass has, and the composition may really crystallise or unmix.", "cell": "Number 3 of 6. One cell's values scatter about the glass's.", "atoms_in_the_cell": {"Hf": 7, "La": 10, "Nb": 4, "O": 65, "Zr": 13}, "structure": {"method": "A learned potential's quench, last relaxed in r²SCAN+rVV10 by our DFT code.", "cubic_cell_side_angstrom": 11.056, "positions_angstrom": {"Hf": [[6.92, 0.41, 3.58], [8.93, 0.66, 6.38], [9.01, 4.4, 8.86], [3.56, 9.88, 4.2], [1.18, 1.44, 5.95], [10.91, 3.59, 0.84], [7.22, 6.07, 0.28]], "La": [[3.62, 6.36, 0.27], [0.77, 0.14, 1.97], [5.77, 4.19, 2.89], [9.08, 7.93, 8.07], [2.58, 4.28, 7.61], [1.37, 9.01, 6.63], [6.82, 5.46, 6.12], [10.88, 1.27, 9.17], [7.56, 1.84, 0.59], [4.05, 0.44, 8.92]], "Nb": [[2.88, 3.01, 0.29], [0.23, 6.84, 0.88], [1.51, 6.59, 4.46], [1.73, 9.13, 9.92]], "O": [[0.69, 1.64, 3.91], [5.74, 0.44, 7.28], [1.9, 1.96, 7.73], [9.22, 0.29, 4.23], [2.09, 8.36, 4.15], [3.31, 2.33, 4.82], [1.16, 2.79, 10.42], [8.46, 7.36, 3.72], [5.13, 0.06, 4.74], [0.44, 8.33, 8.71], [6.51, 4.14, 10.99], [10.27, 8.82, 5.61], [10.87, 3.99, 2.98], [6.24, 1.85, 9.53], [3.73, 1.43, 0.1], [4.24, 8.85, 5.92], [4.87, 5.43, 7.69], [0.64, 10.52, 10.67], [1.8, 7.9, 0.52], [2.25, 10.86, 5.42], [8.67, 1.37, 8.19], [10.17, 7.96, 11.0], [5.71, 6.67, 10.04], [7.24, 1.34, 5.45], [3.64, 4.18, 9.98], [8.04, 10.05, 7.19], [6.66, 7.65, 7.0], [2.96, 10.84, 2.52], [2.54, 5.33, 3.62], [10.03, 1.89, 1.65], [9.88, 5.42, 1.03], [8.02, 9.08, 9.69], [5.78, 3.6, 5.1], [8.83, 4.27, 4.58], [7.18, 9.46, 4.47], [5.49, 9.44, 8.46], [7.3, 3.95, 8.01], [3.67, 3.89, 1.77], [8.52, 6.07, 9.75], [3.13, 7.53, 9.21], [1.57, 2.55, 1.72], [7.69, 5.26, 2.18], [9.51, 3.21, 10.43], [10.94, 0.19, 6.92], [10.82, 3.95, 8.03], [10.09, 2.35, 5.78], [0.16, 6.95, 2.73], [9.11, 5.67, 7.12], [7.71, 2.3, 2.96], [8.83, 0.23, 10.53], [2.25, 10.18, 8.42], [1.26, 3.72, 5.59], [1.95, 6.49, 6.25], [5.59, 1.13, 2.19], [4.45, 2.73, 7.64], [1.32, 5.23, 0.46], [4.99, 9.18, 2.67], [7.78, 10.5, 2.03], [7.6, 7.88, 1.18], [6.07, 10.78, 10.81], [10.23, 9.49, 2.21], [5.46, 6.41, 1.59], [10.76, 6.03, 4.9], [3.41, 9.86, 10.78], [5.85, 6.3, 4.18]], "Zr": [[5.66, 3.7, 9.11], [10.37, 4.4, 6.06], [6.04, 9.64, 6.34], [9.61, 2.37, 3.66], [4.98, 7.44, 8.38], [7.26, 10.91, 9.05], [8.77, 9.47, 0.55], [2.05, 3.29, 3.6], [9.45, 5.66, 3.15], [9.28, 9.22, 3.99], [4.64, 10.66, 1.17], [6.45, 7.69, 2.96], [5.15, 1.92, 5.88]]}}, "density": {"method": "The volume that VASP's r²SCAN+rVV10 gave after the learned potential's quench.", "known_error": "It was 4% from the measured density (root mean square) in 45 oxide glasses and dense films.", "g_per_cm3": 6.43}, "thermal_conductivity": {"method": "Calculated by the harmonic theory of Allen and Feldman, in r²SCAN+rVV10 without spin, by our plane-wave PAW DFT code. That relaxed the cell's atoms again at its volume, to 0.003 eV/Å, and found its force constants by perturbation theory, at 500 eV and Γ. They were interpolated to 4×4×4 wavevectors, with the long-ranged forces of the Born charges. A mode's diffusivity sums its couplings to the others by the heat flux, and we gave that sum's delta function a Gaussian's standard deviation of 1 meV, which is four spacings of the lower half of the modes. The modes have Bose–Einstein statistics, and the structure is frozen at every temperature. Anharmonicity, the long free paths of sound waves, any electrons' heat and a film's interfaces are left out.", "known_error": "It usually reads low, and it failed its check on films. For about 55 bulk oxide glasses at room temperature, it gave a median 0.8 of the measured value, and 0.65 to 1.1 for eight in ten. About a quarter of those were measured as diffusivities, which we multiplied by our own heat capacities. For 19 oxide and nitride films the median was 0.8 too, but that range was 0.5 to 1.6, and it predicted the changes between one laboratory's films no better than assuming none. In–Zn and In–Ga–Zn oxides read 0.45 to 0.75, and no oxide of Hf or Zr could be checked. Other temperatures are nearly unchecked, and the cold values can be much lower still, as Si₃N₄'s was at 100 K.", "at_300_k_w_per_m_k": 0.817, "along_x_y_and_z_at_300_k_w_per_m_k": [0.777, 0.796, 0.878], "by_temperature_w_per_m_k": {"100 K": 0.407, "150 K": 0.565, "200 K": 0.679, "250 K": 0.76, "300 K": 0.817, "400 K": 0.887, "500 K": 0.925, "600 K": 0.948}}, "dielectric_response": {"method": "Perturbation theory in r²SCAN+rVV10 by our DFT code, on a shifted 2×2×2 mesh, with the ions' part from the harmonic modes at Γ. One soft mode can dominate that part in a cell.", "known_error": "These weren't themselves checked against measurements. In 356 oxide cells both constants were a median 2% above those of a method in VASP, whose static constant erred by about 25% against measured oxides. That one was 1.6 to 1.8 times too high for five of nine films with much La or Zr, and only 0.4 to 0.6 of the four highest measured constants, those of Nb₂O₅, SrTa₂O₆, LaLuO₃ and a bismuth borate.", "electronic_dielectric_constant": 4.49, "static_dielectric_constant": 25.8, "mean_born_charges_e": {"Hf": 4.95, "La": 4.31, "Nb": 5.71, "O": -2.57, "Zr": 5.1}}, "run_times": ["r²SCAN+rVV10 relaxation, perturbation theory with a field and Allen–Feldman sums in our DFT code (99 atoms): 502 s on 16 vCPUs (AMD EPYC)."]}